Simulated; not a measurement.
{"formula": "C19H18N2O", "space_group": "Cc", "property": "Bader charges", "method": {"name": "r²SCAN+rVV10, with Bader's analysis of the density", "program": "our DFT code", "known_error": "In our tests on over 100 crystals, our DFT code's and VASP's mean charges of an element differed by 0.01 e in the median, and by about 0.3 e at most, in perchlorates, where our DFT code's match a calculation with all the electrons."}, "notes": ["Sites are numbered by element in the order of the structure's list, and are given only where an element's atoms differ by 0.05 e or more.", "A Bader charge is not an oxidation state: in a salt it's usually smaller, and in an alloy it also counts how the atoms share the space.", "Our own script averages the atoms' charges, and gives any maximum of the density on a bond between two like atoms of a non-metal or metalloid to those atoms."], "caution": "The crystal's structure or ground state is in some doubt; see the notes after the results.", "values": {"mean_charges_e": {"C": 0.1, "H": 0.1, "O": -1.24, "N": -1.28}, "charges_of_unlike_sites_e": {"C1": -0.05, "C2": -0.03, "C3": -0.02, "C4": -0.05, "C5": -0.06, "C6": -0.04, "C7": -0.04, "C8": -0.06, "C9": -0.05, "C10": -0.05, "C11": -0.05, "C12": 0.4, "C13": -0.07, "C14": 0.38, "C15": 0.36, "C16": 0.87, "C17": 0.57, "C18": -0.06, "C19": -0.01, "H1": 0.07, "H2": 0.04, "H3": 0.04, "H4": 0.06, "H5": 0.06, "H6": 0.04, "H7": 0.04, "H8": 0.06, "H9": 0.06, "H10": 0.03, "H11": 0.04, "H12": 0.07, "H13": 0.44, "H14": 0.07, "H15": 0.51, "H16": 0.06, "H17": 0.05, "H18": 0.09, "N1": -1.24, "N2": -1.32}, "mean_basin_volumes_Å3": {"C": 10.5, "H": 6.1, "O": 16.5, "N": 12.9}}, "structure": {"cell": {"a": 27.58, "b": 6.768, "c": 7.811, "beta": 102.57}, "sites": [["C", "4a", 0, 0.0332, 0], ["C", "4a", 0.008, 0.3037, 0.6204], ["C", "4a", 0.0292, 0.1397, 0.5493], ["C", "4a", 0.0392, 0.4662, 0.6778], ["C", "4a", 0.0788, 0.1467, 0.5306], ["C", "4a", 0.088, 0.4683, 0.6608], ["C", "4a", 0.1082, 0.3092, 0.5852], ["C", "4a", 0.1859, 0.157, 0.2249], ["C", "4a", 0.1863, 0.2569, 0.0697], ["C", "4a", 0.2277, 0.1522, 0.3614], ["C", "4a", 0.2299, 0.3513, 0.0521], ["C", "4a", 0.2716, 0.2468, 0.3444], ["C", "4a", 0.272, 0.3464, 0.1868], ["C", "4a", 0.3117, 0.1606, 0.6455], ["C", "4a", 0.3627, 0.1327, 0.7635], ["C", "4a", 0.4284, 0.3878, 0.0902], ["C", "4a", 0.4335, 0.0427, 0.1919], ["C", "4a", 0.4524, 0.4527, 0.5194], ["C", "4a", 0.4565, 0.2078, 0.1355], ["H", "4a", 0.0172, 0.1561, 0.9464], ["H", "4a", 0.026, 0.4083, 0.2409], ["H", "4a", 0.0934, 0.0198, 0.4729], ["H", "4a", 0.1111, 0.4055, 0.2086], ["H", "4a", 0.1465, 0.3144, 0.5715], ["H", "4a", 0.1526, 0.0812, 0.242], ["H", "4a", 0.1536, 0.2618, -0.0364], ["H", "4a", 0.2254, 0.0752, 0.4807], ["H", "4a", 0.2311, 0.4287, -0.0685], ["H", "4a", 0.2895, 0.255, 0.7139], ["H", "4a", 0.2932, 0.0171, 0.6279], ["H", "4a", 0.3061, 0.4168, 0.1705], ["H", "4a", 0.3373, 0.3587, 0.4828], ["H", "4a", 0.3578, 0.1123, 0.897], ["H", "4a", 0.3696, 0.1739, 0.1908], ["H", "4a", 0.3861, 0.2623, 0.7606], ["H", "4a", 0.4303, 0.6784, 0.9786], ["H", "4a", 0.4534, 0.0964, 0.718], ["O", "4a", 0.3839, 0.4073, 0.1081], ["N", "4a", 0.3146, 0.2386, 0.4753], ["N", "4a", 0.3876, 0.0401, 0.2138]], "relaxed_in": "r²SCAN+rVV10", "starting_structure": "a measured one from the Crystallography Open Database"}, "ground_state": {"method": "r²SCAN+rVV10", "program": "our DFT code", "energy_above_hull_meV_per_atom": 162, "magnetic_order": "none"}, "notes_on_the_results": {"notes": ["The remaining notes are on the crystal's structure and ground state.", "The crystal's relaxation moved far from the starting structure.", "Its volume ends 9% smaller and its cell's c ends 9% shorter than in the measured structure from which it began. The calculation leaves out thermal and zero-point expansion.", "In our tests on crystals of molecules, so narrow a gap in r²SCAN+rVV10 was typically 25 to 40% narrower than HSE06's, which may itself be too narrow."]}, "run_times": {"this_property": ["Our DFT code, r²SCAN+rVV10 single point with Bader charges (80 atoms, 64 k-points): 49 s on 16 vCPUs (AMD EPYC)."]}}